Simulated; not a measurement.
{"formula": "C5H6Br2S5", "space_group": "P-1", "property": "band gap", "method": {"name": "HSE06, without phonons or spin–orbit coupling, but for the values that name the coupling", "program": "dft", "known_error": ""}, "notes": ["Coordinates of k are in the reciprocal axes of the conventional cell."], "values": {"band_gap_eV": 2.31, "gap_type": "direct", "valence_top_at": "zone-boundary point k = (0, 0.5, 0)", "conduction_bottom_at": "zone-boundary point k = (0, 0.5, 0)", "least_direct_gap_eV": 2.31, "band_gap_with_spin_orbit_eV": 2.31}, "structure": {"cell": {"a": 6.886, "b": 8.259, "c": 10.577, "alpha": 68.6, "beta": 86.91, "gamma": 89.29}, "sites": [["C", "2i", 0.0834, 0.2481, 0.4978], ["C", "2i", 0.2499, 0.0027, 0.9933], ["C", "2i", 0.2813, 0.131, 0.7326], ["C", "2i", 0.2914, 0.9549, 0.7662], ["C", "2i", 0.3074, 0.6326, 0.7442], ["H", "2i", 0.0354, 0.6766, 0.4799], ["H", "2i", 0.0486, 0.1098, 0.5396], ["H", "2i", 0.1143, 0.2876, 0.3886], ["H", "2i", 0.1606, 0.6038, 0.7912], ["H", "2i", 0.3302, 0.57, 0.6699], ["H", "2i", 0.4173, 0.5872, 0.8197], ["S", "2i", 0.2303, 0.9749, 0.1641], ["S", "2i", 0.2519, 0.201, 0.8675], ["S", "2i", 0.2683, 0.8311, 0.939], ["S", "2i", 0.3057, 0.2873, 0.5686], ["S", "2i", 0.3372, 0.8613, 0.6459], ["Br", "2i", 0.2174, 0.291, 0.1222], ["Br", "2i", 0.2419, 0.6516, 0.245]], "relaxed_in": "r²SCAN+rVV10", "starting_structure": "a measured one from the Crystallography Open Database"}, "ground_state": {"method": "r²SCAN+rVV10", "program": "dft", "energy_above_hull_meV_per_atom": 149, "band_gap_eV": 1.61, "magnetic_order": "none"}, "notes_on_the_results": {"notes": ["The valence bands are as high at a point near k = (0.12, −0.28, 0.17), to within 0.01 eV.", "Spin–orbit coupling doesn't change the gap in r²SCAN on this structure, and so is taken not to change HSE06's."]}, "run_times": {"this_property": ["HSE06 single point with band energies (36 atoms, 24 k-points, bands at 5 k-points): 38 s on 32 vCPUs (AMD EPYC).", "r²SCAN single point, 2 runs (36 atoms): 7 s (24 k-points) and 13 s (72 k-points) on 16 vCPUs (AMD EPYC).", "r²SCAN single point with band energies, 3 runs (36 atoms, 24 k-points): from 8 s (bands at 15 k-points) to 20 s (bands at 79 k-points) on 16 vCPUs, summing to 43 s.", "r²SCAN+SOC single point with band energies (36 atoms, 24 k-points, with a search for the band edges over many further k-points): 27 s on 16 vCPUs (AMD EPYC).", "Together these used 44 vCPU-minutes.", "Of these, the runs added for a study of the band edges with spin–orbit coupling (methods run: r²SCAN, r²SCAN+SOC) used 24 vCPU-minutes.", "A calculation may also rest on runs that weren't added for it."]}}